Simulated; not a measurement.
{"formula": "CuInP2S6", "space_group": "Cc", "property": "Bader charges", "method": {"name": "r²SCAN+rVV10, with Bader's analysis of the density", "program": "our DFT code", "known_error": "In our tests on over 100 crystals, our DFT code's and VASP's mean charges of an element differed by 0.01 e in the median, and by about 0.3 e at most, in perchlorates, where our DFT code's match a calculation with all the electrons."}, "notes": ["Sites are numbered by element in the order of the structure's list, and are given only where an element's atoms differ by 0.05 e or more.", "A Bader charge is not an oxidation state: in a salt it's usually smaller, and in an alloy it also counts how the atoms share the space.", "Our own script averages the atoms' charges, and gives any maximum of the density on a bond between two like atoms of a non-metal or metalloid to those atoms.", "The remaining notes are on the crystal's structure and ground state.", "r²SCAN+rVV10 puts Cu's and Ag's filled d levels too high, so such a compound's gap is typically 0.6 to 1.1 eV too narrow, and can close."], "values": {"mean_charges_e": {"Cu": 0.56, "In": 1.41, "P": 1.25, "S": -0.75}, "charges_of_unlike_sites_e": {"P1": 1.1, "P2": 1.41, "S1": -0.73, "S2": -0.71, "S3": -0.71, "S4": -0.77, "S5": -0.78, "S6": -0.77}, "mean_basin_volumes_Å3": {"Cu": 15.3, "In": 15.6, "P": 11.1, "S": 26.3}}, "structure": {"cell": {"a": 6.092, "b": 10.552, "c": 13.259, "beta": 98.86}, "sites": [["Cu", "4a", 0, 0.0852, 0], ["In", "4a", 0.0405, 0.2483, 0.6358], ["P", "4a", 0.0101, 0.418, 0.0356], ["P", "4a", 0.0626, 0.4172, 0.206], ["S", "4a", 0.1343, 0.4137, 0.4914], ["S", "4a", 0.1741, 0.0971, 0.4891], ["S", "4a", 0.1786, 0.2659, 0.9888], ["S", "4a", 0.396, 0.4245, 0.2485], ["S", "4a", 0.4016, 0.073, 0.2442], ["S", "4a", 0.4282, 0.2469, 0.7451]], "relaxed_in": "r²SCAN+rVV10", "starting_structure": "a calculated one from the Open Quantum Materials Database"}, "ground_state": {"method": "r²SCAN+rVV10", "program": "our DFT code", "energy_above_hull_meV_per_atom": 1, "magnetic_order": "none"}, "run_times": {"this_property": ["Our DFT code, r²SCAN+rVV10 single point with Bader charges (20 atoms, 108 k-points): 22 s on 16 vCPUs (AMD EPYC)."]}}